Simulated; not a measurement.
{"formula": "MgRhGe4", "space_group": "I4/mcm", "property": "electric field gradients and quadrupole couplings", "method": {"name": "r²SCAN", "program": "dft", "known_error": "In our tests on 74 crystals, 83 quadrupole couplings of various elements lay typically 10% from the measured ones, and within 25% four times in five, though small ones can be far off."}, "notes": ["The gradients are for atoms at rest. Vzz is the tensor's principal value of largest size. A coupling is the size of eQVzz/h, for the isotope's tabulated quadrupole moment Q (Stone, IAEA, INDC(NDS)-0833, 2021)."], "caution": "Some of these results are doubtful; see the notes after them.", "values": {"sites": {"Mg": {"Vzz_1e21_V_per_m2": -1.79, "asymmetry": 0.0, "Vzz_axis": "along c (towards a neighbouring Rh)", "isotope": "25Mg", "quadrupole_coupling_size_MHz": 8.62, "highest_NQR_line_MHz": 2.58}, "Rh": {"Vzz_1e21_V_per_m2": -2.02, "asymmetry": 0.0}, "Ge": {"Vzz_1e21_V_per_m2": -3.08, "asymmetry": 0.99, "isotope": "73Ge", "quadrupole_coupling_size_MHz": 14.6, "highest_NQR_line_MHz": 2.22}}}, "structure": {"cell": {"a": 6.177, "c": 11.105}, "sites": [["Mg", "4c", 0, 0, 0], ["Rh", "4a", 0, 0, 0.25], ["Ge", "16l", 0.1473, 0.6473, 0.147]], "relaxed_in": "r²SCAN", "starting_structure": "a calculated one from the Alexandria database"}, "ground_state": {"method": "r²SCAN", "program": "dft", "energy_above_hull_meV_per_atom": 161, "magnetic_order": "none"}, "notes_on_the_results": {"notes": ["At Rh and Ge, a coarser mesh of k-points may change the gradient by up to a quarter, or by 0.04 × 10²¹ V/m² where it is small.", "Where the asymmetry is near 1, Vzz's sign and axis say little."]}, "run_times": {"this_property": ["r²SCAN single point with electric field gradients (12 atoms, 864 k-points): 10 s on 16 vCPUs (AMD EPYC).", "r²SCAN single point with electric field gradients (12 atoms, 432 k-points): 17 s on 4 vCPUs (AMD EPYC).", "Together these used 3.8 vCPU-minutes."]}}